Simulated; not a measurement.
{"formula": "Rb2NaAl6F21", "space_group": "C2", "property": "infrared spectrum", "method": {"name": "r²SCAN, from the harmonic vibrations at Γ and the Born charges", "program": "dft", "known_error": "In our tests of r²SCAN on 200 measured infrared and Raman lines of 41 crystals, half of the frequencies were within 1.6% and nine in ten within 7%, soft ones worst, but no intensity was compared with a measurement."}, "notes": ["By symmetry, the optical modes are 43A + 44B, seen in both Raman and infrared spectra.", "Only a few kinds of bond are examined in naming a mode's motion, so it may also stretch others.", "The lines are at their harmonic, transverse frequencies, and a negative one is imaginary. Stability away from Γ wasn't calculated. Intensities are areas, averaged over directions and for a mole of the formula as it's written. A relative one has the largest as 100. Brackets give the direction of the field that is absorbed. Only the main shares of the kinetic energy are given.", "The remaining notes are on the crystal's structure and ground state.", "The gap of a halide in r²SCAN is typically 25 to 35% too narrow, by our tests."], "caution": "Some of these results are doubtful; see the notes after them.", "values": {"infrared_active_lines": 87, "strongest_line_cm-1": 328, "its_intensity_km_per_mol": 1002, "total_intensity_km_per_mol": 9181, "highest_polar_longitudinal_frequency_cm-1": 795, "lines": [{"frequency_cm-1": -26, "symmetry": "B (⊥ b)", "relative_intensity": 2, "raman_active": true, "kinetic_energy": "F 84%"}, {"frequency_cm-1": 56, "symmetry": "A (∥ b)", "relative_intensity": 0, "raman_active": true, "kinetic_energy": "Rb 90%"}, {"frequency_cm-1": 58, "symmetry": "B (⊥ b)", "relative_intensity": 3, "raman_active": true, "kinetic_energy": "Rb 64%, F 29%"}, {"frequency_cm-1": 62, "symmetry": "A (∥ b)", "relative_intensity": 2, "raman_active": true, "kinetic_energy": "Rb 77%, F 20%"}, {"frequency_cm-1": 71, "symmetry": "B (⊥ b)", "relative_intensity": 1, "raman_active": true, "kinetic_energy": "Rb 82%, F 15%"}, {"frequency_cm-1": 72, "symmetry": "A (∥ b)", "relative_intensity": 3, "raman_active": true, "kinetic_energy": "Rb 87%"}, {"frequency_cm-1": 76, "symmetry": "B (⊥ b)", "relative_intensity": 2, "raman_active": true, "kinetic_energy": "Rb 65%, F 27%"}, {"frequency_cm-1": 83, "symmetry": "A (∥ b)", "relative_intensity": 0, "raman_active": true, "kinetic_energy": "F 82%"}, {"frequency_cm-1": 90, "symmetry": "A (∥ b)", "relative_intensity": 0, "raman_active": true, "kinetic_energy": "F 73%, Al 20%"}, {"frequency_cm-1": 92, "symmetry": "B (⊥ b)", "relative_intensity": 3, "raman_active": true, "kinetic_energy": "F 68%, Rb 16%"}, {"frequency_cm-1": 100, "symmetry": "B (⊥ b)", "relative_intensity": 2, "raman_active": true, "kinetic_energy": "F 80%"}, {"frequency_cm-1": 145, "symmetry": "A (∥ b)", "relative_intensity": 0, "raman_active": true, "kinetic_energy": "F 82%, Al 16%"}, {"frequency_cm-1": 148, "symmetry": "A (∥ b)", "relative_intensity": 0, "raman_active": true, "kinetic_energy": "F 85%"}, {"frequency_cm-1": 153, "symmetry": "B (⊥ b)", "relative_intensity": 0, "raman_active": true, "kinetic_energy": "F 80%"}, {"frequency_cm-1": 159, "symmetry": "B (⊥ b)", "relative_intensity": 0, "raman_active": true, "kinetic_energy": "F 78%"}, {"frequency_cm-1": 166, "symmetry": "B (⊥ b)", "relative_intensity": 0, "raman_active": true, "kinetic_energy": "F 55%, Na 35%"}, {"frequency_cm-1": 168, "symmetry": "A (∥ b)", "relative_intensity": 0, "raman_active": true, "kinetic_energy": "F 50%, Na 38%"}, {"frequency_cm-1": 170, "symmetry": "A (∥ b)", "relative_intensity": 0, "raman_active": true, "kinetic_energy": "F 93%"}, {"frequency_cm-1": 183, "symmetry": "B (⊥ b)", "relative_intensity": 0, "raman_active": true, "kinetic_energy": "F 77%, Al 19%"}, {"frequency_cm-1": 183, "symmetry": "A (∥ b)", "relative_intensity": 0, "raman_active": true, "kinetic_energy": "F 77%, Al 17%"}, {"frequency_cm-1": 186, "symmetry": "B (⊥ b)", "relative_intensity": 15, "raman_active": true, "kinetic_energy": "Na 67%, F 31%"}, {"frequency_cm-1": 213, "symmetry": "A (∥ b)", "relative_intensity": 0, "raman_active": true, "kinetic_energy": "F 91%"}, {"frequency_cm-1": 213, "symmetry": "B (⊥ b)", "relative_intensity": 0, "raman_active": true, "kinetic_energy": "F 79%"}, {"frequency_cm-1": 216, "symmetry": "A (∥ b)", "relative_intensity": 0, "raman_active": true, "kinetic_energy": "F 83%"}, {"frequency_cm-1": 219, "symmetry": "B (⊥ b)", "relative_intensity": 0, "raman_active": true, "kinetic_energy": "F 87%"}, {"frequency_cm-1": 220, "symmetry": "A (∥ b)", "relative_intensity": 0, "raman_active": true, "kinetic_energy": "F 84%"}, {"frequency_cm-1": 222, "symmetry": "A (∥ b)", "relative_intensity": 0, "raman_active": true, "kinetic_energy": "F 91%"}, {"frequency_cm-1": 228, "symmetry": "B (⊥ b)", "relative_intensity": 1, "raman_active": true, "kinetic_energy": "F 94%"}, {"frequency_cm-1": 229, "symmetry": "A (∥ b)", "relative_intensity": 0, "raman_active": true, "kinetic_energy": "F 97%"}, {"frequency_cm-1": 234, "symmetry": "B (⊥ b)", "relative_intensity": 1, "raman_active": true, "kinetic_energy": "F 90%"}, {"frequency_cm-1": 234, "symmetry": "B (⊥ b)", "relative_intensity": 0, "raman_active": true, "kinetic_energy": "F 97%"}, {"frequency_cm-1": 234, "symmetry": "A (∥ b)", "relative_intensity": 0, "raman_active": true, "kinetic_energy": "F 84%"}, {"frequency_cm-1": 241, "symmetry": "B (⊥ b)", "relative_intensity": 2, "raman_active": true, "kinetic_energy": "F 83%"}, {"frequency_cm-1": 250, "symmetry": "B (⊥ b)", "relative_intensity": 9, "raman_active": true, "kinetic_energy": "F 89%"}, {"frequency_cm-1": 258, "symmetry": "A (∥ b)", "relative_intensity": 0, "raman_active": true, "kinetic_energy": "F 92%"}, {"frequency_cm-1": 260, "symmetry": "A (∥ b)", "relative_intensity": 9, "raman_active": true, "kinetic_energy": "F 88%"}, {"frequency_cm-1": 267, "symmetry": "B (⊥ b)", "relative_intensity": 0, "raman_active": true, "kinetic_energy": "F 95%"}, {"frequency_cm-1": 273, "symmetry": "A (∥ b)", "relative_intensity": 0, "raman_active": true, "kinetic_energy": "F 94%"}, {"frequency_cm-1": 299, "symmetry": "B (⊥ b)", "relative_intensity": 0, "raman_active": true, "kinetic_energy": "Al 62%, F 37%"}, {"frequency_cm-1": 303, "symmetry": "A (∥ b)", "relative_intensity": 0, "raman_active": true, "kinetic_energy": "F 84%"}, {"frequency_cm-1": 307, "symmetry": "A (∥ b)", "relative_intensity": 0, "raman_active": true, "kinetic_energy": "F 58%, Al 41%"}, {"frequency_cm-1": 307, "symmetry": "B (⊥ b)", "relative_intensity": 0, "raman_active": true, "kinetic_energy": "F 56%, Al 44%"}, {"frequency_cm-1": 317, "symmetry": "B (⊥ b)", "relative_intensity": 0, "raman_active": true, "kinetic_energy": "F 70%, Al 27%"}, {"frequency_cm-1": 322, "symmetry": "A (∥ b)", "relative_intensity": 23, "raman_active": true, "kinetic_energy": "F 53%, Al 47%"}, {"frequency_cm-1": 328, "symmetry": "B (⊥ b)", "relative_intensity": 100, "raman_active": true, "kinetic_energy": "F 58%, Al 42%"}, {"frequency_cm-1": 328, "symmetry": "A (∥ b)", "relative_intensity": 14, "raman_active": true, "kinetic_energy": "F 87%"}, {"frequency_cm-1": 329, "symmetry": "A (∥ b)", "relative_intensity": 57, "raman_active": true, "kinetic_energy": "F 61%, Al 39%"}, {"frequency_cm-1": 334, "symmetry": "B (⊥ b)", "relative_intensity": 8, "raman_active": true, "kinetic_energy": "F 93%"}, {"frequency_cm-1": 334, "symmetry": "A (∥ b)", "relative_intensity": 17, "raman_active": true, "kinetic_energy": "F 80%, Al 16%"}, {"frequency_cm-1": 348, "symmetry": "B (⊥ b)", "relative_intensity": 0, "raman_active": true, "kinetic_energy": "F 90%"}, {"frequency_cm-1": 364, "symmetry": "B (⊥ b)", "relative_intensity": 0, "raman_active": true, "kinetic_energy": "F 100%"}, {"frequency_cm-1": 364, "symmetry": "A (∥ b)", "relative_intensity": 0, "raman_active": true, "kinetic_energy": "F 98%"}, {"frequency_cm-1": 366, "symmetry": "A (∥ b)", "relative_intensity": 0, "raman_active": true, "kinetic_energy": "F 98%"}, {"frequency_cm-1": 372, "symmetry": "B (⊥ b)", "relative_intensity": 0, "raman_active": true, "kinetic_energy": "F 98%"}, {"frequency_cm-1": 377, "symmetry": "A (∥ b)", "relative_intensity": 0, "raman_active": true, "kinetic_energy": "F 74%, Al 26%"}, {"frequency_cm-1": 378, "symmetry": "B (⊥ b)", "relative_intensity": 5, "raman_active": true, "kinetic_energy": "F 96%"}, {"frequency_cm-1": 387, "symmetry": "A (∥ b)", "relative_intensity": 0, "raman_active": true, "kinetic_energy": "F 100%"}, {"frequency_cm-1": 388, "symmetry": "B (⊥ b)", "relative_intensity": 0, "raman_active": true, "kinetic_energy": "F 82%, Al 18%"}, {"frequency_cm-1": 402, "symmetry": "B (⊥ b)", "relative_intensity": 32, "raman_active": true, "kinetic_energy": "F 73%, Al 24%"}, {"frequency_cm-1": 445, "symmetry": "A (∥ b)", "relative_intensity": 1, "raman_active": true, "kinetic_energy": "F 83%, Al 17%"}, {"frequency_cm-1": 459, "symmetry": "A (∥ b)", "relative_intensity": 0, "raman_active": true, "kinetic_energy": "F 100%", "motion": "stretches Al–F"}, {"frequency_cm-1": 460, "symmetry": "B (⊥ b)", "relative_intensity": 0, "raman_active": true, "kinetic_energy": "F 100%", "motion": "stretches Al–F"}, {"frequency_cm-1": 480, "symmetry": "B (⊥ b)", "relative_intensity": 0, "raman_active": true, "kinetic_energy": "F 98%", "motion": "stretches Al–F"}, {"frequency_cm-1": 487, "symmetry": "A (∥ b)", "relative_intensity": 0, "raman_active": true, "kinetic_energy": "F 97%", "motion": "stretches Al–F"}, {"frequency_cm-1": 565, "symmetry": "A (∥ b)", "relative_intensity": 2, "raman_active": true, "kinetic_energy": "Al 82%, F 18%", "motion": "stretches Al–F"}, {"frequency_cm-1": 565, "symmetry": "B (⊥ b)", "relative_intensity": 16, "raman_active": true, "kinetic_energy": "Al 76%, F 24%", "motion": "stretches Al–F"}, {"frequency_cm-1": 573, "symmetry": "A (∥ b)", "relative_intensity": 1, "raman_active": true, "kinetic_energy": "Al 96%", "motion": "stretches Al–F"}, {"frequency_cm-1": 579, "symmetry": "B (⊥ b)", "relative_intensity": 87, "raman_active": true, "kinetic_energy": "Al 68%, F 32%", "motion": "stretches Al–F"}, {"frequency_cm-1": 582, "symmetry": "B (⊥ b)", "relative_intensity": 31, "raman_active": true, "kinetic_energy": "F 76%, Al 24%", "motion": "stretches Al–F"}, {"frequency_cm-1": 584, "symmetry": "A (∥ b)", "relative_intensity": 98, "raman_active": true, "kinetic_energy": "Al 71%, F 29%", "motion": "stretches Al–F"}, {"frequency_cm-1": 591, "symmetry": "B (⊥ b)", "relative_intensity": 0, "raman_active": true, "kinetic_energy": "Al 83%, F 17%", "motion": "stretches Al–F"}, {"frequency_cm-1": 594, "symmetry": "A (∥ b)", "relative_intensity": 15, "raman_active": true, "kinetic_energy": "F 73%, Al 27%", "motion": "stretches Al–F"}, {"frequency_cm-1": 597, "symmetry": "B (⊥ b)", "relative_intensity": 13, "raman_active": true, "kinetic_energy": "F 69%, Al 31%", "motion": "stretches Al–F"}, {"frequency_cm-1": 608, "symmetry": "B (⊥ b)", "relative_intensity": 11, "raman_active": true, "kinetic_energy": "F 66%, Al 34%", "motion": "stretches Al–F"}, {"frequency_cm-1": 608, "symmetry": "A (∥ b)", "relative_intensity": 11, "raman_active": true, "kinetic_energy": "F 68%, Al 32%", "motion": "stretches Al–F"}, {"frequency_cm-1": 616, "symmetry": "B (⊥ b)", "relative_intensity": 59, "raman_active": true, "kinetic_energy": "F 64%, Al 36%", "motion": "stretches Al–F"}, {"frequency_cm-1": 616, "symmetry": "A (∥ b)", "relative_intensity": 52, "raman_active": true, "kinetic_energy": "F 63%, Al 37%", "motion": "stretches Al–F"}, {"frequency_cm-1": 630, "symmetry": "B (⊥ b)", "relative_intensity": 2, "raman_active": true, "kinetic_energy": "F 79%, Al 21%", "motion": "stretches Al–F"}, {"frequency_cm-1": 634, "symmetry": "A (∥ b)", "relative_intensity": 0, "raman_active": true, "kinetic_energy": "F 80%, Al 20%", "motion": "stretches Al–F"}, {"frequency_cm-1": 636, "symmetry": "B (⊥ b)", "relative_intensity": 0, "raman_active": true, "kinetic_energy": "F 80%, Al 20%", "motion": "stretches Al–F"}, {"frequency_cm-1": 639, "symmetry": "A (∥ b)", "relative_intensity": 0, "raman_active": true, "kinetic_energy": "F 80%, Al 20%", "motion": "stretches Al–F"}, {"frequency_cm-1": 673, "symmetry": "B (⊥ b)", "relative_intensity": 92, "raman_active": true, "kinetic_energy": "F 63%, Al 37%", "motion": "stretches Al–F"}, {"frequency_cm-1": 674, "symmetry": "A (∥ b)", "relative_intensity": 0, "raman_active": true, "kinetic_energy": "F 65%, Al 35%", "motion": "stretches Al–F"}, {"frequency_cm-1": 679, "symmetry": "B (⊥ b)", "relative_intensity": 19, "raman_active": true, "kinetic_energy": "F 74%, Al 26%", "motion": "stretches Al–F"}, {"frequency_cm-1": 694, "symmetry": "A (∥ b)", "relative_intensity": 0, "raman_active": true, "kinetic_energy": "F 72%, Al 28%", "motion": "stretches Al–F"}, {"frequency_cm-1": 697, "symmetry": "B (⊥ b)", "relative_intensity": 86, "raman_active": true, "kinetic_energy": "F 61%, Al 39%", "motion": "stretches Al–F"}, {"frequency_cm-1": 743, "symmetry": "A (∥ b)", "relative_intensity": 0, "raman_active": true, "kinetic_energy": "Al 62%, F 38%", "motion": "stretches Al–F"}]}, "structure": {"cell": {"a": 12.044, "b": 6.975, "c": 10.149, "beta": 113.2}, "sites": [["Rb", "4c", 0.1368, 0, 0.9067], ["Na", "2a", 0, 0.4787, 0], ["Al", "4c", 0.0635, 0.4651, 0.6909], ["Al", "4c", 0.1867, 0.2154, 0.31], ["Al", "4c", 0.1867, 0.716, 0.307], ["F", "2b", 0, 0.5127, 0.5], ["F", "4c", 0.0347, 0.6489, 0.2861], ["F", "4c", 0.0526, 0.2839, 0.3397], ["F", "4c", 0.1075, 0.2239, 0.1252], ["F", "4c", 0.1231, 0.4222, 0.8757], ["F", "4c", 0.1402, 0.717, 0.12], ["F", "4c", 0.1454, 0.9647, 0.3118], ["F", "4c", 0.1603, 0.2833, 0.6641], ["F", "4c", 0.1754, 0.6495, 0.712], ["F", "4c", 0.2308, 0.4656, 0.3133], ["F", "4c", 0.2305, 0.7045, 0.4989]], "relaxed_in": "r²SCAN", "starting_structure": "a measured one from the Crystallography Open Database"}, "ground_state": {"method": "r²SCAN", "program": "dft", "energy_above_hull_meV_per_atom": 1, "magnetic_order": "none"}, "notes_on_the_results": {"notes": ["The second strongest line, at 584 cm⁻¹, is 98% as strong as the strongest, so a small error could make them change places.", "The Born charges, as means over directions and each element's atoms, are 1.22 for Rb, 1.06 for Na, 2.88 for Al and −0.99 for F. A line's dipole needn't follow from the mean Born charges, since their principal values run from −1.61 to −0.63 for F.", "The lowest vibration at Γ, at 26i cm⁻¹, is too near zero to tell whether the crystal would distort."]}, "run_times": {"this_property": ["r²SCAN DFPT Γ-point phonons, permittivity and Born charges with their ground state (30 atoms, 24 k-points, further k-points of its own for the field's response): 72 s on 16 vCPUs (AMD EPYC)."]}}